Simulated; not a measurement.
{"formula": "HgZn2S3", "space_group": "Fdd2", "property": "Seebeck coefficient against doping and temperature", "of": {"carriers": "holes"}, "method": {"name": "Boltzmann equation at a constant relaxation time, on HSE06's bands with spin–orbit coupling, as our own script fitted them to its levels and r²SCAN's", "program": "The DFT code and BoltzTraP2 26.3.1", "known_error": "In our only tests with gaps over 1 eV in r²SCAN, on three oxides and TiCoSb, whose gaps reach 2.2 eV, it fell short of all 14 measured coefficients, typically by a third. Our checks add no k-points between the lines that a note describes, so a value can occasionally be off by several times what they show, above all where many bands cross near an edge, as in a supercell."}, "notes": ["Each mass is that of one parabolic band with as many holes and the same conductivity or Seebeck coefficient.", "The values without an axis are for grains of all orientations side by side.", "While one sign of carrier conducts, the coefficient depends on how the relaxation time changes with energy, and not on its length. The second set of values has scattering in proportion to the density of states, which in doped crystals missed measurements by more, nearly always falling short, and sometimes had the wrong sign.", "The highest power factor is sought among the dopings of 10¹⁷ to 10²¹ per cm³ that give the coefficient the carriers' own sign, and leave the Fermi level within 0.5 eV of the gap.", "Doping only moves the Fermi level in the static crystal's bands, which is crude at 10²¹ per cm³. Phonon drag and polarons are left out, and whether the crystal can be so doped or so heated isn't calculated.", "The remaining notes are on the crystal's structure and ground state.", "The gap in r²SCAN is typically 20 to 30% too narrow, by our tests."], "structure": {"cell": {"a": 7.88, "b": 23.652, "c": 11.056}, "sites": [["Hg", "16b", 0.0033, 0.1707, 0], ["Zn", "8a", 0, 0, 0.4993], ["Zn", "8a", 0, 0, 0.9994], ["Zn", "16b", 0.0003, 0.165, 0.4996], ["S", "16b", 0.0012, 0.2584, 0.1338], ["S", "16b", 0.0161, 0.4207, 0.6224], ["S", "16b", 0.0174, 0.0824, 0.617]], "relaxed_in": "r²SCAN", "starting_structure": "a calculated one from the Alexandria database"}, "values": {"net_doping_per_cm3": [1e+18, 1e+19, 1e+20, 1e+21], "seebeck_coefficient_microvolt_per_K": {"300 K": [556, 361, 186, 59], "600 K": [666, 468, 276, 111], "900 K": [722, 524, 328, 147]}, "seebeck_coefficient_with_scattering_by_density_of_states_microvolt_per_K": {"300 K": [460, 268, 114, 31], "600 K": [586, 389, 204, 67], "900 K": [652, 454, 262, 99]}, "seebeck_coefficient_by_axis_microvolt_per_K": {"a": {"300 K": [542, 347, 176, 58], "600 K": [657, 460, 268, 106], "900 K": [713, 515, 320, 139]}, "b": {"300 K": [589, 392, 204, 56], "600 K": [678, 480, 284, 115], "900 K": [730, 532, 336, 154]}, "c": {"300 K": [556, 361, 186, 62], "600 K": [669, 471, 279, 114], "900 K": [726, 528, 332, 150]}}, "conductivity_over_relaxation_time_1e18_per_ohm_m_s": {"300 K": [0.036, 0.35, 3.4, 29], "600 K": [0.032, 0.32, 3.2, 28], "900 K": [0.029, 0.29, 2.9, 27]}, "conductivity_over_relaxation_time_by_axis_1e18_per_ohm_m_s": {"a": {"300 K": [0.05, 0.5, 4.5, 36], "600 K": [0.041, 0.41, 4.0, 34], "900 K": [0.036, 0.36, 3.6, 32]}, "b": {"300 K": [0.021, 0.21, 2.3, 21], "600 K": [0.022, 0.22, 2.2, 21], "900 K": [0.021, 0.21, 2.1, 20]}, "c": {"300 K": [0.036, 0.36, 3.4, 31], "600 K": [0.033, 0.33, 3.2, 30], "900 K": [0.031, 0.31, 3.0, 28]}}, "fermi_level_below_the_valence_band_top_eV": {"300 K": [-0.09, -0.03, 0.04, 0.19], "600 K": [-0.25, -0.13, -0.01, 0.18], "900 K": [-0.44, -0.26, -0.08, 0.15]}, "conductivity_mass_in_electron_masses": {"300 K": [0.79, 0.8, 0.83, 0.96], "600 K": [0.88, 0.88, 0.89, 1.0], "900 K": [0.96, 0.96, 0.97, 1.1]}, "seebeck_mass_in_electron_masses": {"300 K": [1.6, 1.6, 1.8, 2.0], "600 K": [1.9, 1.9, 1.9, 2.0], "900 K": [2.0, 2.0, 2.0, 2.0]}, "highest_power_factor_over_relaxation_time_1e10_W_per_m_K2_s": {"300 K": 14, "600 K": 36, "900 K": 58}, "doping_at_that_power_factor_per_cm3": {"300 K": 3e+20, "600 K": 6e+20, "900 K": 9e+20}, "seebeck_coefficient_at_that_power_factor_microvolt_per_K": {"300 K": 121, "600 K": 142, "900 K": 155}, "gap_of_these_bands_eV": 2.09}, "ground_state": {"method": "r²SCAN", "program": "dft", "energy_above_hull_meV_per_atom": 21, "magnetic_order": "none"}, "notes_on_the_results": {"notes": ["The bands are r²SCAN's, corrected by a fit to HSE06's own levels at 34 k-points. Near the edges the fit misses a point that is left out of it by about 4 meV, on average.", "The bands have a gap of 2.09 eV, against a gap of 1.45 eV in r²SCAN with spin–orbit coupling.", "Within 0.3 eV of their top, the valence bands have maxima at Γ (one valley), at Γ (one valley, 0.03 eV lower), at Γ (one valley, 0.07 eV lower), at the zone-boundary point k = (0, 1, 0) (one valley, in one spin–orbit branch, 0.11 eV lower) and further off at other points. Here k is in the reciprocal axes of the conventional cell. Valleys with a barrier of under 15 meV between them count as one. Where the coupling parts the spins, a valley that is named for a point may lie beside it. Where two bands cross, the interpolation can make the crossing look like a valley.", "The sums count the calculated bands' states within 1.2 eV of the band edges, with BoltzTraP2's limit on the Fermi function's argument (fd._FD_XMAX) set to 60. For the second set, our script finds the mean squared velocity at each energy in bins of 0.005 meV, on up to eight randomly shifted k-meshes.", "BoltzTraP2 interpolated the bands from 909 k-points that symmetry leaves distinct, and misses further points near the edges by about 1 meV. The crystal's lattice planes lie up to 11.8 Å apart, so each k-point near a band edge was put on a line of 16 across the zone, at right angles to those planes. As a check, the sums were repeated with lines of half as many, and with a Fourier series that is smoother from one line to the next, each time with other random shifts. That changes the given tables of Seebeck coefficients and conductivities by 3% or less, with a coefficient's size taken as at least 86 μV/K and at most 500."]}, "run_times": {"this_property": ["r²SCAN+SOC single point with band energies, 7 runs (24 atoms, 25 k-points): from 28 s (bands at 4 k-points) to 2.7 min (bands at 65 k-points) on 16 vCPUs (AMD EPYC), summing to 9.2 min.", "Gaussian-process model of a hybrid's correction to the bands, 3 runs: 1 to 2 s each on 4 vCPUs (AMD EPYC), summing to 4 s.", "HSE06+SOC single point with band energies, 5 runs (24 atoms, 9 k-points, bands at 6 k-points, light settings): 3.1 to 3.4 min each on 32 vCPUs (AMD EPYC), summing to 16 min.", "r²SCAN+SOC single point with band energies, 11 runs (24 atoms, 25 k-points): from 1.8 min to 12 min (both of those: bands at 62 k-points) on 16 vCPUs (Intel Xeon), summing to 52 min.", "BoltzTraP2, band interpolation and Boltzmann transport, 3 runs (24 atoms, 26 bands): from 34 s (510 irreducible k-points) to 49 s (909 irreducible k-points) on 4 vCPUs (AMD EPYC), summing to 2.0 min.", "BoltzTraP2, band interpolation and search for valleys (24 atoms, 26 bands, 236 irreducible k-points): 10 s on 4 vCPUs (AMD EPYC).", "Together these used 25 vCPU-hours."]}}